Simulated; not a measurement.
{"formula": "MgIr4", "space_group": "I4/m", "property": "electric field gradients and quadrupole couplings", "method": {"name": "r²SCAN", "program": "dft", "known_error": "These runs use's own PAW data, which differ from the ground state's."}, "notes": ["The gradients are for atoms at rest. Vzz is the tensor's principal value of largest size. A coupling is the size of eQVzz/h, for the isotope's tabulated quadrupole moment Q (Stone, IAEA, INDC(NDS)-0833, 2021).", "Spin–orbit coupling is left out, which can move the gradients at and beside Ir. In our tests it moved some heavy elements' by next to nothing, and Bi's in Bi₂Se₃ by over half."], "caution": "Some of these results are doubtful; see the notes after them.", "structure": {"cell": {"a": 6.107, "c": 3.864}, "sites": [["Mg", "2a", 0, 0, 0], ["Ir", "8h", 0.1924, 0.3986, 0]], "relaxed_in": "r²SCAN", "starting_structure": "a calculated one from the Alexandria database"}, "values": {"sites": {"Mg": {"Vzz_1e21_V_per_m2": 0.37, "asymmetry": 0.0, "isotope": "25Mg", "quadrupole_coupling_size_MHz": 1.8, "highest_NQR_line_MHz": 0.539}, "Ir": {"Vzz_1e21_V_per_m2": 7.44, "asymmetry": 0.67, "Vzz_axis": "at right angles to c", "isotope": "191Ir", "quadrupole_coupling_size_MHz": 147, "highest_NQR_line_MHz": 78.6}}}, "ground_state": {"method": "r²SCAN", "program": "dft", "energy_above_hull_meV_per_atom": 76, "magnetic_order": "none"}, "notes_on_the_results": {"notes": ["By Löwdin's projections in the DFT code, Ir's d orbitals hold 8.01 electrons, and dxy + dx²−y² − (dxz + dyz)/2 − dz² is −0.02, with z along the axis of Vzz. These counts move charge from anions to cations, so they compare only between sites with like neighbours, and to about 0.03 electron. A positive imbalance makes Vzz more positive, but uneven p orbitals, which aren't counted, often outweigh it.", "The gradient at Ir is less sure than the known error says.", "At Mg, a coarser mesh of k-points may change the gradient by up to a quarter, or by 0.04 × 10²¹ V/m² where it is small."]}, "run_times": {"this_property": ["r²SCAN single point with electric field gradients (5 atoms, 5,625 k-points): 88 s on 4 vCPUs (Intel Xeon).", "r²SCAN single point with electric field gradients on a coarser k-mesh as a check (5 atoms, 2,592 k-points): 60 s on 4 vCPUs (Intel Xeon).", "r²SCAN single point (5 atoms, 1,215 k-points): 30 s on 4 vCPUs (Intel Xeon).", "Together these used 12 vCPU-minutes."]}}